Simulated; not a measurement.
{"material": "amorphous Si₀.₇Al₀.₃O₁.₅₉N₀.₁₈ on monolayer MoS₂", "family": "amorphous insulators on monolayer channels", "design": {"channel": "MoS2", "host": "Si", "guest": "Al", "share": 0.3, "nitrogen": 0.1}, "what": "one periodic stack of amorphous Si₀.₇Al₀.₃O₁.₅₉N₀.₁₈ and monolayer MoS₂, with two interfaces", "formula": "Al14Mo12H8N8O79S24Si33", "method": "A stack is periodic, with one perfect trigonal prismatic sheet of 12 formula units between the two faces of a film of the insulator. The film was melted and quenched alone by the learned potential PET-MAD, with every mass set to 25 u, and four hydrogens on each face, which extra anions balance (two H₂O in an oxide). Restraints kept it within 21 Å, the anions apart, and each hydrogen on an anion near its face. That potential, with D3's dispersion, laid the sheet on the film and set the stack's height. Then r²SCAN+rVV10 relaxed its atoms for up to about eight steps at Γ, and r²SCAN at one other k-point lined up the sheet and the film's middle by the potentials at their atoms. The insulator's edges are medians over 6 cells of the glass alone, which PET-MAD quenched and r²SCAN relaxed. They are from PBE0 with 1/ε∞ of exact exchange, in one snapshot of PET-MAD's zero-point and 300 K vibrations. The sheet is cut from the 2H crystal, as r²SCAN+rVV10 relaxes that. Its edges are the free sheet's in HSE06, each moved as spin–orbit coupling moves r²SCAN's. The code is our DFT code, but for the crystal, the spin–orbit shifts and the glass's ε∞, which are VASP's.", "check_against_measurements": {"summary": "This method failed its check, against 20 barriers for holes by photoemission on MoS₂ and WS₂ of one or more layers. A change of insulator was 1.31 eV off (root mean square), where 0.5 was allowed and predicting no change gives 1.28. The values were 1.0 eV off, and the worst, one each of TiO₂ and ZnO, 2.5 eV. Three changes of channel on silica were 0.95 eV off, against 0.57. Six conduction edges by internal photoemission were from 0.4 eV too low to 1.4 eV too high. These figures are from before hydrogen was tethered to the anions in the melt. The channel's gap, which the barrier for electrons subtracts, is unchecked, as are the density, the permittivity and the bonds.", "properties": {}}, "caveats": ["The barriers rest on the dipoles of the film's faces, which the potential and the assumed amount of hydrogen set, and the standard errors leave that out. The potential feels no long-range field, and nothing keeps a film unpolarised. So a stack's barriers are for the film's middle, between faces whose own can differ by 2 eV. An insulator that is grown on a sheet may meet it quite differently, and its screening of the sheet's gap isn't included.", "A stack has a gap if r²SCAN gives it over 0.3 eV at its one k-point. The others are averaged in, and the mean is unsound if they are the majority.", "By our own rule, a cell is partly crystallised if its cations' strongest Bragg peak is over half a perfect crystal's. Glassy ones have 0.15 to 0.4 of it, and some lie between.", "The hybrid's gaps of these glasses can miss those of real films by about 2 eV either way. Silica's is 9.9 eV against a measured 8.9 (Afanas'ev and Stesmans, 2000).", "The quick quench leaves defects in some films, such as molecules of water, or silicon with under four anions."], "against_photoemission": "This very pair wasn't compared. In the check's SiO₂ on monolayer MoS₂, the insulator's conduction edge over the channel's valence edge is 1.41 eV above one group's measured value. In the check's SiO₂ on multilayer MoS₂, the insulator's conduction edge over the channel's valence edge is 0.97 eV above one group's measured value. Nitrogen moves the valence edge, and this design may miss by another amount.", "this_stack": {"electron_barrier_ev": 2.973, "hole_barrier_ev": 3.019, "r2scan_gap_at_one_k_point_ev": 1.8}, "mean_of_all_stacks": {"electron_barrier_ev": 2.873, "hole_barrier_ev": 3.122, "percent_with_a_gap": 93.75}, "partly_crystallised": false, "strongest_bragg_peak_of_the_cations": 0.255, "closest_pair_across_without_hydrogen": {"atoms": "S–Si", "angstrom": 2.35}, "hydrogens_on_no_anion": 0, "oxygens_with_two_or_more_hydrogens": 0, "silicons_with_under_four_anions": 1, "quench_ps": 14.1, "structure_from_learned_potential": {"lattice_angstrom": [[11.0, 0.0, 0.0], [-5.5, 9.526, 0.0], [0.0, 0.0, 26.486]], "sites_fractional": [["Mo", 0.1503, 0.6955, 0.0512], ["S", 0.8175, 0.3607, 0.9918], ["S", 0.8151, 0.3613, 0.1095], ["Mo", 0.3186, 0.0287, 0.0492], ["S", 0.984, 0.694, 0.9918], ["S", 0.9828, 0.6949, 0.1093], ["Mo", 0.1504, 0.1975, 0.0509], ["S", 0.8152, 0.8605, 0.9918], ["S", 0.8174, 0.8605, 0.1094], ["Mo", 0.3185, 0.5292, 0.052], ["S", 0.9831, 0.1957, 0.9925], ["S", 0.9838, 0.1944, 0.1101], ["Mo", 0.4853, 0.8612, 0.0511], ["S", 0.1494, 0.5281, 0.994], ["S", 0.1495, 0.5284, 0.1101], ["Mo", 0.4853, 0.3608, 0.0499], ["S", 0.1469, 0.0315, 0.9919], ["S", 0.151, 0.028, 0.108], ["Mo", 0.6508, 0.6943, 0.0508], ["S", 0.3178, 0.3649, 0.9928], ["S", 0.3202, 0.361, 0.109], ["Mo", 0.8173, 0.0274, 0.051], ["S", 0.4841, 0.6943, 0.9926], ["S", 0.4861, 0.6957, 0.1101], ["Mo", 0.651, 0.1942, 0.0505], ["S", 0.3184, 0.8598, 0.9921], ["S", 0.3181, 0.8636, 0.109], ["Mo", 0.8173, 0.5274, 0.0503], ["S", 0.4857, 0.1946, 0.9911], ["S", 0.4833, 0.1934, 0.1087], ["Mo", 0.9812, 0.8596, 0.0499], ["S", 0.6518, 0.5286, 0.9915], ["S", 0.651, 0.5272, 0.109], ["Mo", 0.9818, 0.3602, 0.0515], ["S", 0.6516, 0.0272, 0.9923], ["S", 0.6513, 0.0286, 0.1095], ["O", 0.3384, 0.5219, 0.3732], ["O", 0.977, 0.1853, 0.288], ["O", 0.7306, 0.1076, 0.4907], ["O", 0.8146, 0.5047, 0.3743], ["Si", 0.0692, 0.1222, 0.5648], ["Si", 0.275, 0.5144, 0.2499], ["Si", 0.9816, 0.5817, 0.8153], ["O", 0.4221, 0.172, 0.722], ["N", 0.8795, 0.0385, 0.7052], ["Si", 0.2222, 0.0424, 0.3645], ["Si", 0.3331, 0.6464, 0.6379], ["Al", 0.3178, 0.6526, 0.8309], ["O", 0.5168, 0.233, 0.862], ["O", 0.1406, 0.7792, 0.7136], ["Al", 0.0361, 0.8223, 0.7469], ["O", 0.9811, 0.5754, 0.5498], ["Si", 0.9956, 0.1163, 0.3389], ["Al", 0.0391, 0.4287, 0.8635], ["N", 0.5515, 0.2819, 0.3665], ["N", 0.9958, 0.0358, 0.875], ["Si", 0.6482, 0.4605, 0.3792], ["O", 0.8301, 0.9953, 0.3552], ["O", 0.5761, 0.0457, 0.3483], ["Si", 0.1379, 0.0564, 0.899], ["O", 0.8137, 0.3346, 0.5912], ["O", 0.6723, 0.8547, 0.5314], ["Si", 0.8215, 0.0056, 0.642], ["N", 0.5235, 0.1573, 0.4625], ["Si", 0.2467, 0.8392, 0.6682], ["Al", 0.0021, 0.8157, 0.4197], ["O", 0.6084, 0.2297, 0.6596], ["Al", 0.3356, 0.7641, 0.5355], ["O", 0.2941, 0.7798, 0.8668], ["O", 0.0464, 0.4804, 0.3919], ["O", 0.1699, 0.2529, 0.6988], ["O", 0.5509, 0.3702, 0.5412], ["O", 0.9429, 0.5185, 0.8722], ["O", 0.0466, 0.188, 0.786], ["Si", 0.9443, 0.1215, 0.837], ["Al", 0.169, 0.4246, 0.3946], ["O", 0.5583, 0.1081, 0.5713], ["O", 0.6862, 0.6096, 0.8055], ["Al", 0.4565, 0.0464, 0.5183], ["O", 0.5895, 0.5459, 0.3475], ["O", 0.1046, 0.5402, 0.806], ["O", 0.319, 0.2306, 0.8005], ["O", 0.2292, 0.7094, 0.6317], ["O", 0.1998, 0.9297, 0.6334], ["O", 0.049, 0.1484, 0.5076], ["O", 0.4094, 0.9327, 0.681], ["Si", 0.9769, 0.331, 0.2772], ["O", 0.1025, 0.0588, 0.3307], ["O", 0.5698, 0.1927, 0.2691], ["Al", 0.5296, 0.0885, 0.7069], ["O", 0.1922, 0.0776, 0.5605], ["O", 0.8727, 0.3453, 0.3168], ["O", 0.2815, 0.2101, 0.8982], ["O", 0.6419, 0.4698, 0.7161], ["O", 0.4539, 0.5596, 0.7636], ["O", 0.5844, 0.6106, 0.5811], ["O", 0.3453, 0.0622, 0.3257], ["O", 0.0643, 0.2323, 0.3844], ["Si", 0.1674, 0.9265, 0.5748], ["O", 0.2342, 0.386, 0.2099], ["O", 0.305, 0.9841, 0.7922], ["O", 0.443, 0.6942, 0.6818], ["O", 0.494, 0.6895, 0.8469], ["Si", 0.0457, 0.1289, 0.7308], ["O", 0.1901, 0.3735, 0.4561], ["O", 0.1271, 0.2499, 0.6035], ["Si", 0.6618, 0.4518, 0.4978], ["O", 0.7963, 0.0193, 0.8079], ["O", 0.691, 0.8474, 0.6322], ["O", 0.823, 0.7368, 0.4048], ["O", 0.1834, 0.9401, 0.8937], ["O", 0.4648, 0.4465, 0.8567], ["O", 0.0072, 0.8133, 0.5618], ["O", 0.1478, 0.8823, 0.3823], ["Al", 0.6384, 0.9359, 0.3601], ["O", 0.7495, 0.1019, 0.6317], ["Si", 0.2432, 0.3333, 0.6461], ["Si", 0.7382, 0.9948, 0.7508], ["O", 0.6602, 0.083, 0.7395], ["O", 0.1365, 0.4596, 0.2863], ["Si", 0.6414, 0.9371, 0.488], ["O", 0.9402, 0.2512, 0.8635], ["Si", 0.4009, 0.2811, 0.8547], ["Al", 0.2154, 0.8712, 0.8411], ["Si", 0.9491, 0.6866, 0.5213], ["Si", 0.9102, 0.4104, 0.5433], ["O", 0.9114, 0.3259, 0.2221], ["Si", 0.7005, 0.2205, 0.461], ["Si", 0.1974, 0.4446, 0.511], ["O", 0.8624, 0.7355, 0.7316], ["O", 0.781, 0.6096, 0.5115], ["O", 0.2434, 0.6091, 0.506], ["Si", 0.8867, 0.4067, 0.374], ["Si", 0.6803, 0.1917, 0.6115], ["O", 0.7912, 0.2688, 0.4104], ["Al", 0.4564, 0.4342, 0.5743], ["O", 0.0529, 0.7567, 0.8097], ["Si", 0.5162, 0.1459, 0.3267], ["O", 0.9951, 0.9848, 0.4321], ["Si", 0.4748, 0.5969, 0.338], ["O", 0.4356, 0.7337, 0.586], ["O", 0.2862, 0.9023, 0.5422], ["O", 0.416, 0.5506, 0.2799], ["N", 0.2836, 0.1641, 0.4163], ["O", 0.3145, 0.431, 0.5422], ["Si", 0.4628, 0.2454, 0.4237], ["Al", 0.8225, 0.8897, 0.4098], ["O", 0.9289, 0.0148, 0.5977], ["Si", 0.2953, 0.1055, 0.7639], ["Al", 0.5194, 0.3322, 0.6805], ["Si", 0.5318, 0.5836, 0.8193], ["Si", 0.4695, 0.7077, 0.7419], ["O", 0.5545, 0.7657, 0.3413], ["Si", 0.7544, 0.5823, 0.7546], ["O", 0.0287, 0.3731, 0.5296], ["N", 0.2279, 0.4986, 0.8805], ["O", 0.2918, 0.6499, 0.2191], ["O", 0.6701, 0.8995, 0.431], ["O", 0.2412, 0.4812, 0.6405], ["O", 0.7768, 0.3693, 0.4979], ["O", 0.8521, 0.5181, 0.7762], ["N", 0.5825, 0.4255, 0.4414], ["Si", 0.6069, 0.7617, 0.5832], ["Al", 0.1232, 0.1703, 0.4458], ["O", 0.3583, 0.7341, 0.7712], ["O", 0.6322, 0.8292, 0.745], ["O", 0.1239, 0.0227, 0.7421], ["O", 0.0352, 0.7407, 0.4709], ["O", 0.4771, 0.8953, 0.4978], ["N", 0.4027, 0.3514, 0.6373], ["H", 0.2518, 0.313, 0.221], ["H", 0.9446, 0.2953, 0.1938], ["H", 0.669, 0.2376, 0.263], ["H", 0.3859, 0.7254, 0.214], ["H", 0.614, 0.2997, 0.8557], ["H", 0.2598, 0.4268, 0.8769], ["H", 0.3198, 0.7983, 0.902], ["H", 0.2659, 0.5409, 0.9149]]}, "structure_after_r2scan": {"lattice_angstrom": [[11.0, 0.0, 0.0], [-5.5, 9.526, 0.0], [0.0, 0.0, 26.486]], "sites_fractional": [["Mo", 0.1355, 0.721, 0.0459], ["S", 0.8023, 0.3865, 0.9861], ["S", 0.8031, 0.388, 0.1045], ["Mo", 0.305, 0.0549, 0.0454], ["S", 0.9692, 0.7194, 0.986], ["S", 0.9682, 0.7205, 0.1044], ["Mo", 0.1365, 0.2234, 0.045], ["S", 0.8013, 0.8866, 0.9857], ["S", 0.8027, 0.8865, 0.1043], ["Mo", 0.303, 0.5551, 0.0459], ["S", 0.969, 0.2212, 0.9862], ["S", 0.9701, 0.2214, 0.1043], ["Mo", 0.4708, 0.8875, 0.0464], ["S", 0.1356, 0.555, 0.9868], ["S", 0.1348, 0.5536, 0.1046], ["Mo", 0.4701, 0.3874, 0.045], ["S", 0.1353, 0.0546, 0.9875], ["S", 0.1358, 0.0544, 0.1034], ["Mo", 0.6363, 0.7207, 0.0452], ["S", 0.3041, 0.3905, 0.9866], ["S", 0.3042, 0.3882, 0.1038], ["Mo", 0.8035, 0.0537, 0.0453], ["S", 0.4693, 0.7215, 0.9867], ["S", 0.4707, 0.7204, 0.1048], ["Mo", 0.637, 0.2208, 0.0458], ["S", 0.3049, 0.8867, 0.9878], ["S", 0.3032, 0.888, 0.1049], ["Mo", 0.8031, 0.5538, 0.0451], ["S", 0.4719, 0.221, 0.9867], ["S", 0.47, 0.2213, 0.1046], ["Mo", 0.9671, 0.8853, 0.0448], ["S", 0.6366, 0.5541, 0.9859], ["S", 0.6364, 0.5538, 0.104], ["Mo", 0.9687, 0.3872, 0.0453], ["S", 0.6366, 0.0536, 0.9866], ["S", 0.6381, 0.0547, 0.1049], ["O", 0.3439, 0.5115, 0.375], ["O", 0.9771, 0.1713, 0.2894], ["O", 0.7346, 0.0988, 0.4931], ["O", 0.8195, 0.4945, 0.3755], ["Si", 0.0675, 0.1119, 0.5654], ["Si", 0.2808, 0.4906, 0.25], ["Si", 0.9762, 0.5736, 0.8109], ["O", 0.4266, 0.1679, 0.7235], ["N", 0.8828, 0.0342, 0.7063], ["Si", 0.2262, 0.0336, 0.3667], ["Si", 0.3325, 0.6399, 0.6402], ["Al", 0.3635, 0.6821, 0.8443], ["O", 0.5193, 0.2237, 0.8602], ["O", 0.1491, 0.7804, 0.7138], ["Al", 0.0407, 0.8211, 0.7457], ["O", 0.9878, 0.5661, 0.5514], ["Si", 0.9987, 0.1059, 0.3407], ["Al", 0.0427, 0.4275, 0.8536], ["N", 0.5563, 0.2725, 0.3685], ["N", 0.9964, 0.0402, 0.8772], ["Si", 0.6535, 0.451, 0.3811], ["O", 0.8337, 0.9847, 0.3577], ["O", 0.581, 0.0366, 0.3504], ["Si", 0.1398, 0.0588, 0.899], ["O", 0.819, 0.325, 0.5924], ["O", 0.6772, 0.8465, 0.5341], ["Si", 0.8223, 0.9967, 0.6434], ["N", 0.5281, 0.1473, 0.464], ["Si", 0.2567, 0.8405, 0.6689], ["Al", 0.0082, 0.8103, 0.4231], ["O", 0.6136, 0.2278, 0.661], ["Al", 0.339, 0.7561, 0.5389], ["O", 0.2997, 0.7858, 0.8739], ["O", 0.052, 0.4721, 0.3932], ["O", 0.1729, 0.253, 0.7001], ["O", 0.5576, 0.3617, 0.5433], ["O", 0.9582, 0.526, 0.87], ["O", 0.0489, 0.1859, 0.7869], ["Si", 0.9444, 0.1211, 0.8375], ["Al", 0.174, 0.4157, 0.3958], ["O", 0.5608, 0.1018, 0.5732], ["O", 0.6992, 0.6267, 0.8047], ["Al", 0.4603, 0.0376, 0.52], ["O", 0.5954, 0.5365, 0.3491], ["O", 0.0757, 0.5121, 0.7935], ["O", 0.3269, 0.2346, 0.8003], ["O", 0.2348, 0.7099, 0.6315], ["O", 0.2152, 0.937, 0.635], ["O", 0.0468, 0.1393, 0.5083], ["O", 0.419, 0.9294, 0.6831], ["Si", 0.9818, 0.3193, 0.2784], ["O", 0.1073, 0.0505, 0.3324], ["O", 0.5728, 0.1825, 0.271], ["Al", 0.5361, 0.0878, 0.7086], ["O", 0.1899, 0.0667, 0.5595], ["O", 0.8793, 0.3361, 0.3181], ["O", 0.2875, 0.2092, 0.8968], ["O", 0.6344, 0.4729, 0.7164], ["O", 0.4532, 0.5661, 0.774], ["O", 0.587, 0.6013, 0.5825], ["O", 0.3498, 0.0527, 0.328], ["O", 0.0682, 0.2239, 0.3855], ["Si", 0.1725, 0.9206, 0.5769], ["O", 0.2412, 0.3539, 0.215], ["O", 0.305, 0.9827, 0.7952], ["O", 0.4204, 0.6778, 0.6901], ["O", 0.5273, 0.7003, 0.8589], ["Si", 0.0492, 0.1277, 0.7317], ["O", 0.1938, 0.3647, 0.4574], ["O", 0.1258, 0.2374, 0.6051], ["Si", 0.668, 0.4444, 0.4999], ["O", 0.7978, 0.013, 0.8087], ["O", 0.6919, 0.8364, 0.6355], ["O", 0.8287, 0.7278, 0.4085], ["O", 0.1766, 0.9361, 0.8936], ["O", 0.4838, 0.4471, 0.8588], ["O", 0.0116, 0.8005, 0.5684], ["O", 0.1501, 0.873, 0.384], ["Al", 0.6426, 0.9262, 0.3625], ["O", 0.7469, 0.0901, 0.6335], ["Si", 0.2445, 0.3267, 0.6462], ["Si", 0.7419, 0.9929, 0.7515], ["O", 0.6674, 0.085, 0.7415], ["O", 0.1437, 0.4439, 0.287], ["Si", 0.6452, 0.9282, 0.4905], ["O", 0.9379, 0.2515, 0.8618], ["Si", 0.4098, 0.2805, 0.8545], ["Al", 0.2111, 0.8635, 0.8421], ["Si", 0.9552, 0.6796, 0.5253], ["Si", 0.9154, 0.4012, 0.5446], ["O", 0.9175, 0.317, 0.2234], ["Si", 0.705, 0.2113, 0.4626], ["Si", 0.2027, 0.4352, 0.5125], ["O", 0.8684, 0.7344, 0.7283], ["O", 0.7877, 0.6016, 0.5144], ["O", 0.252, 0.6008, 0.5091], ["Si", 0.8922, 0.397, 0.3754], ["Si", 0.6831, 0.185, 0.6131], ["O", 0.7975, 0.2595, 0.4123], ["Al", 0.4605, 0.4245, 0.5753], ["O", 0.054, 0.7509, 0.8075], ["Si", 0.5207, 0.1364, 0.3289], ["O", 0.9995, 0.9773, 0.4335], ["Si", 0.4803, 0.5872, 0.3397], ["O", 0.4415, 0.7279, 0.5899], ["O", 0.2902, 0.8948, 0.5445], ["O", 0.4225, 0.5417, 0.2816], ["N", 0.2877, 0.1556, 0.4181], ["O", 0.3174, 0.4152, 0.5427], ["Si", 0.4671, 0.2361, 0.4258], ["Al", 0.8259, 0.8797, 0.4124], ["O", 0.927, 0.004, 0.5983], ["Si", 0.2994, 0.1044, 0.7655], ["Al", 0.521, 0.3279, 0.6814], ["Si", 0.5483, 0.5904, 0.8253], ["Si", 0.4682, 0.7092, 0.7481], ["O", 0.5594, 0.7561, 0.3436], ["Si", 0.754, 0.586, 0.753], ["O", 0.034, 0.3643, 0.531], ["N", 0.2345, 0.4965, 0.8697], ["O", 0.2951, 0.6115, 0.2111], ["O", 0.6735, 0.8906, 0.4333], ["O", 0.243, 0.4748, 0.6374], ["O", 0.7827, 0.3612, 0.4992], ["O", 0.838, 0.5113, 0.7762], ["N", 0.5891, 0.4167, 0.4434], ["Si", 0.6104, 0.7528, 0.5857], ["Al", 0.1268, 0.163, 0.4473], ["O", 0.3747, 0.7482, 0.7837], ["O", 0.6316, 0.8278, 0.7445], ["O", 0.1287, 0.0222, 0.7429], ["O", 0.0442, 0.7425, 0.4757], ["O", 0.4813, 0.8859, 0.5011], ["N", 0.4027, 0.3425, 0.638], ["H", 0.2642, 0.2857, 0.2273], ["H", 0.9506, 0.2873, 0.1948], ["H", 0.6722, 0.2313, 0.2647], ["H", 0.3468, 0.7059, 0.2238], ["H", 0.6187, 0.2865, 0.8566], ["H", 0.2567, 0.4282, 0.8515], ["H", 0.2991, 0.8008, 0.9101], ["H", 0.2603, 0.489, 0.906]]}, "definitions": "The barrier for holes is the channel's valence edge less the insulator's, and that for electrons is the insulator's conduction edge less the channel's. By our own rule, the glass's valence edge passes over one filled level for every 20 anions, which in oxides usually puts it 0.2 to 0.7 eV under the highest, and with nitrogen can put it further. Its conduction edge passes over up to as many empty levels that are spread over fewer than ten atoms.", "run_times": ["r²SCAN and HSE06 on the channel in our DFT code, 2 runs (3 to 12 atoms): 8 to 30 s each on 16 vCPUs (AMD EPYC, Intel Xeon).", "melt, quench and vibrations of the glass with PET-MAD, 6 runs (119 atoms): 1,341 to 2,160 s each on 4 vCPUs (AMD EPYC, Intel Xeon).", "r²SCAN relaxation of the glass in our DFT code, 6 runs (119 atoms): 107 to 405 s each on 16 vCPUs (AMD EPYC, Intel Xeon).", "levels of the glass in our DFT code, once with HSE06 and twice with dielectric-dependent PBE0, 6 runs (119 atoms): 224 to 442 s each on 16 vCPUs (AMD EPYC, Intel Xeon).", "melt and quench of the film with PET-MAD, 16 runs (142 atoms): 2,195 to 3,516 s each on 4 vCPUs (AMD EPYC).", "relaxation of the sheet on the film with PET-MAD and D3, 16 runs (178 atoms): 545 to 875 s each on 4 vCPUs (AMD EPYC).", "r²SCAN+rVV10 relaxation of the stack in our DFT code, 16 runs (178 atoms): 58 to 179 s each on 16 vCPUs (AMD EPYC, Intel Xeon)."]}